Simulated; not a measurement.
{"formula": "Ca2Ni3RhP4", "space_group": "P-4m2", "property": "magnetic moments under pressure", "method": {"name": "r²SCAN, from cells of slightly less and more volume with the shape and atoms relaxed, at 0 K", "program": "dft", "known_error": "In our tests of r²SCAN on three strongly magnetic metals, the net moment's fall with pressure was within 12% of the measured one in two of them, but three times too small in YFe₂, and in 29 crystals whose d ln m/d ln V was 1 or more, another meta-GGA found no magnetic order in half, and typically differed by a factor of two in the rest."}, "notes": ["The remaining notes are on the crystal's structure and ground state.", "r²SCAN can give a metal moments that are too large, or that the real one lacks, and can choose the wrong order."], "caution": "Some of these results are doubtful; see the notes after them.", "values": {"log_moment_slope_with_log_volume": 4.62, "hydrostatic_bulk_modulus_GPa": 129}, "structure": {"cell": {"a": 3.968, "c": 9.339}, "sites": [["Ca", "2g", 0, 0.5, 0.2592], ["Ni", "1a", 0, 0, 0], ["Ni", "2g", 0, 0.5, 0.6157], ["Rh", "1b", 0.5, 0.5, 0], ["P", "1c", 0.5, 0.5, 0.5], ["P", "1d", 0, 0, 0.5], ["P", "2g", 0, 0.5, 0.8593]], "relaxed_in": "r²SCAN", "starting_structure": "a calculated one from the Alexandria database"}, "ground_state": {"method": "r²SCAN", "program": "dft", "energy_above_hull_meV_per_atom": 61, "magnetic_order": "antiferromagnetic", "kind_of_order_is_decided_in_this_method": false}, "notes_on_the_results": {"notes": ["With 2% less and more volume (steps of 0.02 in ln V), and the shape and atoms relaxed, in the same magnetic order, the pressure changes by +2.69 and −2.46 GPa, which is a bulk modulus of 129 GPa. Each 1% of volume changes a by 0.37% and c by 0.26%.", "The integral of the spin density's size, which is 0.10 μB per atom, changes by −10.27% when squeezed and by +8.23% when stretched, so d ln m/d ln V is 4.62.", "Its elastic constants didn't settle whether the structure is mechanically stable, and these results are for it with its symmetry kept.", "The remaining notes are on the crystal's structure and ground state.", "The magnetic order is undecided, since the lowest states are too close to rank with confidence."]}, "run_times": {"this_property": ["r²SCAN relaxation in a fixed cell, 5 runs (20 atoms, 324 k-points, spin-polarised): from 57 s (1 step) to 2.4 min (5 steps) on 16 vCPUs (Intel Xeon), summing to 8.1 min."]}}